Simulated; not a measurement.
{"what": "Modifying a surface, as before an etch: added Br, on bare NiSi(010), in the setting Pnma, whose b is the shortest axis", "coverage": "8 Br atoms in the cell, which is 7.1 per nm², or 2 for each (1×1) cell of the unreconstructed face", "series": "The coverage changes, through 1, 4, 8, 12 and 16 in the cell.", "method": "Plane-wave PAW DFT in our DFT code, with a smooth cutoff centred on 570 eV, a shifted 3×3 mesh, a dipole correction, and Gaussian smearing of 0.2 eV, extrapolated to zero. Slabs and gases were relaxed in r²SCAN+rVV10. RPBE and rev-vdW-DF2 are single points on the r²SCAN+rVV10 structures and lattice, and of those only rev-vdW-DF2 has dispersion. The cell keeps the untreated lattice, so a modified layer can be strained. Energies have no zero-point, thermal or spin–orbit terms, and none is a barrier. Each slab's energy had a search for lower electronic states, spin-polarised ones included. Each gas is the lowest of a few shapes, in each functional's own lowest spin, which needn't be the measured ground state.", "starting_surface": "Ni₄₀Si₄₀, over 112.9 Å². The slab was cut from the bulk crystal, with 5 atomic layers. The lowest 2 are held at the bulk's places. This five-layer slab takes a (1×2) distortion of up to 0.5 Å, which is calculated and not a measured one, and an adsorbate can change it.", "search": "Basin hopping with short anneals, on the learned potentials PET-MAD-XS and PET-MAD-S (1.6), which have no spin, tried 9,737 structures, with the added atoms on the surface, in its bonds and beneath it. From the lowest, 200 more were tried on another learned potential. The lowest structures with other added elements were also tried here, first on a learned potential. The surface's own atoms could move, but none was added or lost. A structure didn't count if a molecule had come off, if two like added atoms had bonded, if one lay among the held atoms, or if it stood over 6 Å above the starting top. DFT calculated 21 of them and relaxed 14, with PET-MAD-S choosing the optimiser's steps. DFT ranked them without spin, apart from the few that had a search for lower states, and then tried 4 of the others again with spin. The lowest in this cell needn't be the real surface's form, nor one that it can reach.", "known_errors": "This surface's values haven't been checked against measurements. On elemental metals, r²SCAN+rVV10 overbound 14 measured adatoms by a mean 12% of their bonds (0.41 eV), and RPBE erred by 5%. Against nine measured enthalpies of reactions among main-group gases, the bare electronic energies were off by a mean 2% (0.16 eV) in r²SCAN+rVV10, 8% in RPBE, 5% in rev-vdW-DF2 and 2% in HSE06. Against four of tungsten's fluorides, which also lack spin–orbit coupling, r²SCAN+rVV10 overbound by a mean 7% (0.9 eV). Removal energies haven't been checked against measurements, and aren't etch rates. They can jump by several eV between coverages, with how well the hole heals. Of about 1,600 whose remaining atoms another calculation also reached, a fifth were over 10% lower with the rest in its lowest known form. RPBE's removal energies can be far below the others'. In one test each on Si, TiN and HfO₂, relaxing the slabs in RPBE at its own volume raised them by 1, 5 and 19% (up to 0.65 eV), which closed under a fifth of that difference. A second search, twice as hard and from another seed, ended over 0.05 eV a cell above or below the first in 3 of 78 plain overlayers, and in 33 of 76 rebuilt layers. Those 33 differed by a median 3% of the mean reaction energy (0.04 eV), and four by over 10%. On the same structures and one k-point, VASP differed from our DFT code by a mean 0.7% in both 173 reaction energies (0.01 eV) and 100 removal energies (0.03 eV). Lower structures can still have been missed. A rebuilt layer's shift of levels depends on the structure that its search ended in, which all the methods share. In 76 such layers a second search moved it by a mean 22% (0.24 eV) in r²SCAN+rVV10, and by up to 2 eV, with a change of sign. It moved 78 plain overlayers' shifts by a mean 4%, and seven of those by 0.05 to 0.5 eV.", "lowest_structure_in_r²SCAN+rVV10": "Back bonds broken in the cell: 4. Added atoms that lie beneath a neighbour: 0.", "reaction_energies_eV (negative is downhill)": [{"reaction": "1/2 Br₂(g) → Br(surface)", "mean_from_the_starting_surface": {"r²SCAN+rVV10": -1.91, "RPBE": -1.17, "rev-vdW-DF2": -1.69}, "methods_on_its_sign": "they agree", "mean_from_4_to_8_in_the_cell": {"r²SCAN+rVV10": -1.71, "RPBE": -0.82, "rev-vdW-DF2": -1.51}}, {"reaction": "Br(g) → Br(surface)", "mean_from_the_starting_surface": {"r²SCAN+rVV10": -3.07, "RPBE": -2.28, "rev-vdW-DF2": -2.93}, "methods_on_its_sign": "they agree"}, {"reaction": "HBr(g) → Br(surface) + 1/2 H₂(g)", "mean_from_the_starting_surface": {"r²SCAN+rVV10": -1.38, "RPBE": -0.69, "rev-vdW-DF2": -1.24}, "methods_on_its_sign": "they agree"}], "taking_off_an_atom": {"about": "The energy to take one atom of the surface into the gas, alone or with ligands from within 5 Å. PET-MAD-S ranked up to 12 unlike atoms that have enough within that reach, mostly with only their own and the nearest others, and DFT relaxed what the easiest of those left behind. That had no further search, so each value is an upper bound on its reaction's energy in this cell. A lone atom was taken from a modified site. Bonds and moves are net changes, since a like atom can drop into the hole. Only these products were tried.", "from_this_surface": [{"leaves_as": "Ni(g)", "its_unpaired_electrons_in_r²SCAN+rVV10": 2, "energy_eV": {"r²SCAN+rVV10": 5.74, "RPBE": 4.86, "rev-vdW-DF2": 5.64}, "methods_on_the_sign": "they agree", "bonds_cut": {"Ni–Si": 4, "Ni–Br": 1}, "atoms_tried": 2, "largest_move_of_the_rest_Å": 0.67}, {"leaves_as": "NiBr₂(g)", "its_unpaired_electrons_in_r²SCAN+rVV10": 2, "energy_eV": {"r²SCAN+rVV10": 4.19, "RPBE": 2.44, "rev-vdW-DF2": 4.22}, "methods_on_the_sign": "they agree", "bonds_cut": {"Ni–Si": 4, "Si–Br": 1, "Ni–Br": 1}, "net_bonds_gained_by_the_rest": {"Si–Br": -1}, "its_ligands": "It had 1 of its 2 ligands, and took 1 from other atoms.", "atoms_tried": 7, "largest_move_of_the_rest_Å": 1.62}, {"leaves_as": "SiBr₄(g)", "its_unpaired_electrons_in_r²SCAN+rVV10": 0, "energy_eV": {"r²SCAN+rVV10": 3.26, "RPBE": 0.5, "rev-vdW-DF2": 2.75}, "methods_on_the_sign": "they agree", "bonds_cut": {"Ni–Si": 4, "Si–Br": 4}, "net_bonds_gained_by_the_rest": {"Si–Br": 1, "Ni–Br": -1}, "its_ligands": "It had 1 of its 4 ligands, and took 3 from other atoms.", "atoms_tried": 4, "largest_move_of_the_rest_Å": 2.35}], "from_the_starting_surface": [{"leaves_as": "Ni(g)", "its_unpaired_electrons_in_r²SCAN+rVV10": 2, "energy_eV": {"r²SCAN+rVV10": 5.79, "RPBE": 5.2, "rev-vdW-DF2": 5.89}, "methods_on_the_sign": "they agree", "bonds_cut": {"Ni–Si": 4}, "atoms_tried": 3, "largest_move_of_the_rest_Å": 0.39, "with_the_rest_in_its_lowest_known_form": {"about": "Another calculation reached a lower structure of the remaining atoms, by taking NiO off the surface with added O (1 in the cell). Getting there from this one may take several hops, which weren't calculated.", "energy_eV": {"r²SCAN+rVV10": 5.63, "RPBE": 5.11, "rev-vdW-DF2": 5.75}}}]}, "the_modified_layer": {"about": "All in r²SCAN+rVV10, as means over each group. For the surface's own atoms, two numbers are the values before and after the modification. Bonds are judged by distance. A back bond joins two of the starting surface's atoms, other than H and terminal groups, and counts as broken once it's 25% longer or another atom has gone into it. ICOHP (more negative for a stronger covalent bond, and not a bond energy) and the bond order ICOBI come from our DFT code's own, still provisional projection, and compare only between bonds of the same elements. Bader's charges are left out where their basins are in doubt. Löwdin's depend on the projection, and show only trends.", "added_atoms": [{"atoms": "4 Br, bonded to 1 Si", "height_over_those_Å": 2.16, "Bader_charge_e": -0.63, "Löwdin_charge_e": -0.15, "Br–Si": {"length_Å": 2.283, "range_Å": [2.26, 2.31], "ICOHP_eV": -5.57, "ICOBI": 0.8}}, {"atoms": "2 Br, bonded to 2 Si", "height_over_those_Å": 1.94, "Bader_charge_e": -0.54, "Löwdin_charge_e": 0.01, "Br–Si": {"length_Å": 2.495, "range_Å": [2.44, 2.55], "ICOHP_eV": -3.32, "ICOBI": 0.52}}, {"atoms": "2 Br, bonded to 2 Ni", "height_over_those_Å": 2.05, "Bader_charge_e": -0.43, "Löwdin_charge_e": -0.32, "Br–Ni": {"length_Å": 2.45, "ICOHP_eV": -1.54, "ICOBI": 0.24}}], "lowest_and_highest_added_atom_over_the_starting_top_Å": [1.8, 2.28], "mean_distance_to_the_nearest_like_added_atom_Å": {"Br": 3.59}, "the_surface's_atoms": [{"atoms": "4 Ni, bonded to 1 Br of the added atoms", "rise_Å": 0.04, "Bader_charge_e": [-0.41, -0.27], "change_of_Löwdin_charge_e": 0.04, "back_bonds_an_atom": {"before": 4.5, "kept": 4.0, "broken": 0.5}, "kept_back_bonds": {"to": "Si", "length_Å": [2.285, 2.272], "ICOHP_eV": [-2.15, -2.16], "ICOBI": [0.354, 0.341]}}, {"atoms": "8 Si, bonded to 1 Br of the added atoms", "rise_Å": -0.01, "Bader_charge_e": [0.29, 0.86], "change_of_Löwdin_charge_e": 0.19, "back_bonds_an_atom": {"before": 5.0, "kept": 4.5, "broken": 0.5}, "kept_back_bonds": {"to": "Ni, Si", "length_Å": [2.365, 2.306], "ICOHP_eV": [-2.22, -2.29], "ICOBI": [0.362, 0.348]}}], "broken_back_bonds_in_the_cell": 4}, "levels_eV": {"work_function_before_and_after": {"r²SCAN+rVV10": [4.78, 5.13], "RPBE": [4.55, 4.87], "rev-vdW-DF2": [4.87, 5.17]}, "its_change": {"r²SCAN+rVV10": 0.34, "RPBE": 0.33, "rev-vdW-DF2": 0.3}}, "other_structures": {"others_that_r²SCAN+rVV10_relaxed_to_within_0.01_to_0.2_eV_a_cell": 3, "some_with_other_sites_or_bonds (which needn't be the next lowest)": [{"r²SCAN+rVV10_energy_above_this_one_eV_a_cell": 0.14, "added_atoms": "4 Br bonded to 1 Ni and 1 Si; 2 Br bonded to 1 Si; 2 Br bonded to 2 Ni. Broken bonds of the surface's own: 9. New ones: 4."}, {"r²SCAN+rVV10_energy_above_this_one_eV_a_cell": 0.16, "added_atoms": "2 Br bonded to 1 Ni and 1 Si; 2 Br bonded to 1 Si; 2 Br bonded to 2 Ni; 2 Br bonded to 2 Si. Broken bonds of the surface's own: 4."}, {"r²SCAN+rVV10_energy_above_this_one_eV_a_cell": 0.26, "added_atoms": "3 Br bonded to 1 Ni and 1 Si; 3 Br bonded to 2 Ni; 2 Br bonded to 1 Si. Broken bonds of the surface's own: 10. New ones: 4."}]}, "structure": {"about": "Relaxed in r²SCAN+rVV10, in Cartesian Å, and without its 32 deepest atoms.", "cell": [[10.179, 0.0, 0.0], [0.0, 11.095, 0.0], [0.0, 0.0, 26.0]], "added": ["Br 1.74 7.15 10.90", "Br 6.83 1.61 10.90", "Br 3.47 0.11 10.83", "Br 8.56 5.66 10.83", "Br 3.68 3.75 10.64", "Br 8.76 9.30 10.64", "Br 0.14 1.58 10.42", "Br 5.23 7.13 10.42"], "others": ["Si 1.58 7.92 8.77", "Si 6.67 2.37 8.77", "Si 4.14 0.33 8.63", "Si 9.23 5.88 8.63", "Ni 2.50 4.45 8.63", "Ni 7.58 10.00 8.63", "Ni 10.09 9.42 8.57", "Ni 5.00 3.87 8.57", "Ni 2.43 9.99 8.54", "Ni 7.52 4.45 8.54", "Si 9.32 0.43 8.51", "Si 4.24 5.98 8.51", "Si 1.54 2.39 8.45", "Si 6.64 7.94 8.45", "Ni 4.97 9.35 8.41", "Ni 10.06 3.81 8.41", "Ni 5.15 1.70 7.13", "Ni 0.06 7.24 7.13", "Ni 2.58 6.61 7.11", "Ni 7.67 1.07 7.11", "Ni 2.61 1.05 7.06", "Ni 7.70 6.60 7.06", "Si 6.05 10.64 7.04", "Si 0.96 5.09 7.04", "Si 0.92 10.65 7.01", "Si 6.01 5.10 7.01", "Si 3.49 3.24 6.99", "Si 8.58 8.78 6.99", "Si 3.39 8.76 6.98", "Si 8.48 3.21 6.98", "Ni 0.01 1.73 6.85", "Ni 5.10 7.28 6.85", "Si 1.62 7.82 5.36", "Si 6.71 2.27 5.36", "Si 4.18 0.48 5.36", "Si 9.27 6.03 5.36", "Ni 10.13 3.84 5.35", "Ni 5.04 9.38 5.35", "Ni 5.05 3.80 5.34", "Ni 10.14 9.35 5.34", "Ni 7.58 4.51 5.33", "Ni 2.49 10.05 5.33", "Ni 2.49 4.51 5.33", "Ni 7.58 10.05 5.33", "Si 1.66 2.32 5.33", "Si 6.75 7.87 5.33", "Si 9.24 0.43 5.29", "Si 4.15 5.98 5.29"]}, "run_times": ["r²SCAN+rVV10 relaxation of the starting surface in our DFT code, with other functionals' single points (80 atoms): 3,146 s on 16 vCPUs (Intel Xeon).", "r²SCAN+rVV10 relaxations of a gas in our DFT code, with other functionals' single points, 7 runs (1 to 5 atoms): 29 to 1,673 s each on 8 vCPUs (AMD EPYC, Intel Xeon).", "r²SCAN+rVV10 relaxations with the treatment undone, in our DFT code (80 atoms): 195 s on 32 vCPUs (AMD EPYC 9755).", "r²SCAN+rVV10 relaxations of the surfaces that products leave behind, in our DFT code, with other functionals' single points, 2 runs (79 to 85 atoms): 815 to 5,432 s each on 32 vCPUs (Intel Xeon).", "basin hopping on the learned potentials PET-MAD-XS and PET-MAD-S (1.6), 2 runs (88 atoms): 1,011 to 1,416 s each on 16 vCPUs (AMD EPYC, Intel Xeon).", "random changes to structures, with no calculation: 7 s on 4 vCPUs (AMD EPYC).", "relaxations with a learned potential, and not DFT, 2 runs (88 atoms): 3 to 14 s each on one shared H100.", "r²SCAN+rVV10 relaxations of a coverage's candidates in our DFT code, with other functionals' single points, 4 runs (88 atoms): 728 to 2,912 s each on 32 vCPUs (AMD EPYC, Intel Xeon)."]}